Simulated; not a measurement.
{"material": "amorphous Hf₆₄Mg₁₉Nb₁₀Al₇ oxide", "nominal_atomic_percent": {"Al": 2.48, "Hf": 22.65, "Mg": 6.73, "Nb": 3.54, "O": 64.6}, "how_its_cells_were_made": "The learned potential PET-MAD-S 1.6 cooled 6 melts of about 101 atoms (starting temperature 4000 to 4500 K) at 87 to 98 K/ps, with its pressure corrected to DFT's, to 45% of their starting temperature, and then to 300 K in a few ps. VASP, in r²SCAN+rVV10 without spin, then relaxed each glass's atoms and volume at 0 K. Springs kept the hot anions from pairing. So fast a quench leaves more disorder than a real glass has, and the composition may really crystallise or unmix.", "cells": 6, "density": {"method": "The volume that VASP's r²SCAN+rVV10 gave after the learned potential's quench.", "known_error": "It was 4% from the measured density (root mean square) in 45 oxide glasses and dense films.", "g_per_cm3": 7.83}, "thermal_conductivity": {"method": "Calculated by the harmonic theory of Allen and Feldman, in r²SCAN+rVV10 without spin, by our plane-wave PAW DFT code. That relaxed each cell's atoms again at its volume, to 0.003 eV/Å, and found its force constants by perturbation theory, at 500 eV and Γ. They were interpolated to 4×4×4 wavevectors, with the long-ranged forces of the Born charges. A mode's diffusivity sums its couplings to the others by the heat flux, and we gave that sum's delta function a Gaussian's standard deviation of 1.1 to 1.2 meV, which is four spacings of the lower half of the modes. The modes have Bose–Einstein statistics, and the structure is frozen at every temperature. Anharmonicity, the long free paths of sound waves, any electrons' heat and a film's interfaces are left out.", "known_error": "It usually reads low, and it failed its check on films. For about 55 bulk oxide glasses at room temperature, it gave a median 0.8 of the measured value, and 0.65 to 1.1 for eight in ten. About a quarter of those were measured as diffusivities, which we multiplied by our own heat capacities. For 19 oxide and nitride films the median was 0.8 too, but that range was 0.5 to 1.6, and it predicted the changes between one laboratory's films no better than assuming none. In–Zn and In–Ga–Zn oxides read 0.45 to 0.75, and no oxide of Hf or Zr could be checked. Other temperatures are nearly unchecked, and the cold values can be much lower still, as Si₃N₄'s was at 100 K.", "numerical_tests": "In tests on three to fourteen oxide cells each, other k-points, a higher cutoff or HSE06 moved the value at 300 K by under 2%. Twice the atoms moved Al₂O₃'s by 2%, and SiO₂'s by −1 ± 8%. VASP's force constants, with our own sum, agreed within 3% in two cells.", "cautions": ["Some of these results are doubtful; see the notes after them."], "at_300_k_w_per_m_k": 0.87, "its_standard_error_over_the_cells": 0.02, "by_cell_at_300_k_w_per_m_k": {"1": 0.885, "2": 0.936, "3": 0.805, "4": 0.864, "5": 0.864, "6": 0.862}, "thermal_diffusivity_at_300_k_mm2_per_s": 0.337, "by_temperature_w_per_m_k": {"100 K": 0.404, "150 K": 0.574, "200 K": 0.705, "250 K": 0.801, "300 K": 0.87, "400 K": 0.956, "500 K": 1.0, "600 K": 1.03}, "notes_on_the_results": {"cautions": ["In cell 3, some interpolated modes away from Γ are imaginary, and are left out."]}}, "minimum_thermal_conductivity": {"method": "Cahill and Pohl's formula, for comparison, with the speeds of sound from Voigt's averages of VASP's r²SCAN+rVV10 elastic constants. For those a learned potential proposed how the ions follow a strain.", "known_error": "For about 75 oxides and nitrides, the value at 300 K was a median 1.0 times the measured one, and 0.7 to 1.6 for eight in ten. Such cells' Young's moduli average about a fifth under the measured ones, so the speeds are probably a tenth low.", "longitudinal_and_transverse_speeds_km_per_s": [5.01, 2.59], "at_300_k_w_per_m_k": 0.97, "at_high_temperature_w_per_m_k": 1.1}, "thermodynamics": {"method": "Our harmonic sums over the same r²SCAN+rVV10 modes of our DFT code, at constant volume.", "known_error": "They weren't checked against measurements. They leave out anharmonicity, expansion, the glass transition and the configurational entropy.", "heat_capacity_j_per_g_k": {"100 K": 0.132, "150 K": 0.201, "200 K": 0.257, "250 K": 0.299, "300 K": 0.33, "400 K": 0.37, "500 K": 0.393, "600 K": 0.406}, "vibrational_entropy_at_300_k_j_per_k_and_mole_of_atoms": 19.3, "zero_point_energy_mev_per_atom": 70.2}, "vibrations": {"method": "Our sums over the same harmonic r²SCAN+rVV10 modes and Allen–Feldman diffusivities of our DFT code, with the cells pooled. A participation ratio is 1 where all atoms share a mode's energy equally.", "known_error": "They weren't checked against measurements. In four cells of various glasses, VASP's wavenumbers agreed within about 5 cm⁻¹ (root mean square). So small a cell describes the lowest band poorly, and overstates a localised mode's participation ratio.", "columns": ["per cent of the modes", "their mean diffusivity in mm²/s", "per cent of the conductivity at 300 K", "their mean participation ratio at Γ", "per cent of the infrared intensity at Γ, by the Born charges of every cell"], "by_wavenumber_per_cm": {"0 to 50": [1.6, 0.878, 5.7, 0.18, 0.1], "50 to 100": [7.2, 0.479, 13.5, 0.21, 0.8], "100 to 150": [9.1, 0.37, 13.0, 0.25, 1.5], "150 to 200": [8.4, 0.326, 10.3, 0.32, 3.9], "200 to 250": [7.7, 0.285, 8.0, 0.37, 6.3], "250 to 300": [7.4, 0.297, 7.6, 0.38, 9.8], "300 to 350": [7.5, 0.322, 8.0, 0.38, 11.9], "350 to 400": [7.5, 0.323, 7.4, 0.37, 11.5], "400 to 450": [7.1, 0.315, 6.4, 0.35, 11.5], "450 to 500": [7.0, 0.295, 5.4, 0.34, 10.5], "500 to 550": [6.5, 0.278, 4.3, 0.3, 9.0], "550 to 600": [5.5, 0.27, 3.3, 0.29, 6.9], "600 to 650": [4.3, 0.288, 2.5, 0.26, 4.8], "650 to 700": [3.7, 0.299, 2.0, 0.25, 4.0], "700 to 750": [3.6, 0.271, 1.5, 0.24, 2.8], "750 to 800": [2.9, 0.199, 0.8, 0.18, 1.6], "800 to 850": [1.9, 0.115, 0.3, 0.1, 1.4], "850 to 900": [0.8, 0.088, 0.1, 0.06, 0.8], "900 to 950": [0.2, 0.077, 0.0, 0.02, 0.5], "950 to 1000": [0.1, 0.063, 0.0, 0.02, 0.3]}}, "dielectric_response": {"method": "Perturbation theory in r²SCAN+rVV10 by our DFT code, on a shifted 2×2×2 mesh, with the ions' part from the harmonic modes at Γ. One soft mode can dominate that part in a cell, so these are medians over every cell.", "known_error": "These weren't themselves checked against measurements. In 356 oxide cells both constants were a median 2% above those of a method in VASP, whose static constant erred by about 25% against measured oxides. That one was 1.6 to 1.8 times too high for five of nine films with much La or Zr, and only 0.4 to 0.6 of the four highest measured constants, those of Nb₂O₅, SrTa₂O₆, LaLuO₃ and a bismuth borate.", "electronic_dielectric_constant": 4.19, "static_dielectric_constant": 19.1, "mean_born_charges_e": {"Al": 3.06, "Hf": 4.96, "Mg": 2.21, "Nb": 5.66, "O": -2.4}}, "run_times": ["r²SCAN+rVV10 relaxation, perturbation theory with a field and Allen–Feldman sums in our DFT code, 6 runs (99 to 102 atoms): 671 to 962 s each on 16 vCPUs (AMD EPYC)."]}